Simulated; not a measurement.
{"formula": "YMg2Si2", "space_group": "P4/mmm", "property": "electric field gradients and quadrupole couplings", "method": {"name": "r²SCAN", "program": "dft", "known_error": "In our tests on 74 crystals, 83 quadrupole couplings of various elements lay typically 10% from the measured ones, and within 25% four times in five, though small ones can be far off."}, "notes": ["The gradients are for atoms at rest. Vzz is the tensor's principal value of largest size. A coupling is the size of eQVzz/h, for the isotope's tabulated quadrupole moment Q (Stone, IAEA, INDC(NDS)-0833, 2021)."], "caution": "Some of these results are doubtful; see the notes after them.", "structure": {"cell": {"a": 4.173, "c": 5.784}, "sites": [["Y", "1a", 0, 0, 0], ["Mg", "2e", 0, 0.5, 0.5], ["Si", "2h", 0.5, 0.5, 0.1972]], "relaxed_in": "r²SCAN", "starting_structure": "a guess, made by putting other elements into another crystal's structure, and relaxing or resizing it with learned potentials"}, "values": {"sites": {"Y": {"Vzz_1e21_V_per_m2": 0.97, "asymmetry": 0.0}, "Mg": {"Vzz_1e21_V_per_m2": 0.56, "asymmetry": 0.25, "Vzz_axis": "at right angles to c", "isotope": "25Mg", "quadrupole_coupling_size_MHz": 2.68, "highest_NQR_line_MHz": 0.795}, "Si": {"Vzz_1e21_V_per_m2": 0.42, "asymmetry": 0.0}}}, "ground_state": {"method": "r²SCAN", "program": "dft", "energy_above_hull_meV_per_atom": 64, "magnetic_order": "none"}, "notes_on_the_results": {"notes": ["At Y and Si, a coarser mesh of k-points may change the gradient by up to a quarter, or by 0.04 × 10²¹ V/m² where it is small."]}, "run_times": {"this_property": ["r²SCAN single point with electric field gradients, 2 runs (5 atoms): 10 s (1,792 k-points) and 18 s (3,920 k-points) on 4 vCPUs (Intel Xeon)."]}}